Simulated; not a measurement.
{"formula": "BaMn(SO4)2", "space_group": "C2/m", "property": "band gap", "method": {"name": "HSE06, without phonons or spin–orbit coupling", "program": "dft"}, "notes": ["Whether the gap is direct is judged in the zone of the magnetic cell, which is twice as large as the crystal's primitive cell and folds its bands.", "Excitations within a partly filled d shell can absorb light far below this gap.", "The remaining notes are on the crystal's structure and ground state.", "r²SCAN+U can choose the wrong magnetic order, or give one to a crystal that really has none."], "structure": {"cell": {"a": 8.361, "b": 5.307, "c": 7.933, "beta": 94.72}, "sites": [["Ba", "2a", 0, 0, 0], ["Mn", "2c", 0, 0, 0.5], ["S", "4i", 0.3738, 0, 0.7182], ["O", "4i", 0.2461, 0, 0.5821], ["O", "4i", 0.3136, 0, 0.8896], ["O", "8j", 0.0245, 0.2717, 0.2947]], "relaxed_in": "r²SCAN+U (U = 1.7 eV on Mn)", "starting_structure": "a guess, made by putting other elements into a structure that a learned potential had relaxed, and scaling its cell"}, "values": {"band_gap_eV": 5.91, "gap_type": "indirect", "least_direct_gap_eV": 6.06, "sizes_of_the_largest_moments_within_atomic_spheres_μB": {"Mn": 4.25}}, "ground_state": {"method": "r²SCAN+U", "program": "dft", "energy_above_hull_meV_per_atom": 19, "band_gap_eV": 4.88, "magnetic_order": "antiferromagnetic"}, "notes_on_the_results": {"on_the_method": {"known_error": "We have no test on such salts of divalent manganese, and in our tests on ten ionic halides without moments, to which it gave 4 to 6 eV, HSE06 was 1.1 to 2.6 eV narrower than the measured band gap."}}, "run_times": {"this_property": ["HSE06 single point with band energies (24 atoms, 16 k-points, bands at 6 k-points, spin-polarised): 47 s on 16 vCPUs (AMD EPYC)."]}}